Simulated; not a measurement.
{"formula": "AgSO4", "space_group": "C2/c", "property": "band gap and magnetic moments under pressure", "method": {"name": "r²SCAN, from cells of slightly less and more volume with the shape and atoms relaxed, at 0 K", "program": "dft", "known_error": "In our tests of r²SCAN on nine mostly stiff crystals without moments, the gap's dE/d ln V was on average 1.0 eV from the measured one and its dE/dP 7 meV per GPa, though a soft crystal's error per GPa can be many times that, and those tests say nothing of a magnet's slopes."}, "notes": ["The remaining notes are on the crystal's structure and ground state.", "r²SCAN can choose the wrong magnetic order, or give one to a crystal that really has none."], "caution": "Some of these results are doubtful; see the notes after them.", "values": {"gap_slope_with_pressure_meV_per_GPa": -27.5, "gap_slope_with_log_volume_eV": 0.82, "least_direct_gap_slope_with_log_volume_eV": 0.08, "log_moment_slope_with_log_volume": -0.11, "hydrostatic_bulk_modulus_GPa": 29.8}, "structure": {"cell": {"a": 13.017, "b": 13.772, "c": 9.507, "beta": 132.32}, "sites": [["Ag", "4a", 0, 0, 0], ["Ag", "4b", 0, 0.5, 0], ["Ag", "4c", 0.25, 0.25, 0], ["Ag", "4d", 0.25, 0.25, 0.5], ["S", "8f", 0.0285, 0.2356, 0.0556], ["S", "8f", 0.2294, 0.4764, 0.96], ["O", "8f", 0.0589, 0.2621, 0.9362], ["O", "8f", 0.0839, 0.1378, 0.1418], ["O", "8f", 0.0946, 0.3052, 0.2153], ["O", "8f", 0.1243, 0.2415, 0.5734], ["O", "8f", 0.133, 0.4282, 0.7718], ["O", "8f", 0.155, 0.4589, 0.4906], ["O", "8f", 0.1696, 0.0402, 0.5195], ["O", "8f", 0.1962, 0.1019, 0.894]], "relaxed_in": "r²SCAN", "starting_structure": "a calculated one from the Materials Cloud three-dimensional crystals database, as copied in the data set Massive Atomic Diversity"}, "ground_state": {"method": "r²SCAN", "program": "dft", "energy_above_hull_meV_per_atom": 0, "band_gap_eV": 0.55, "magnetic_order": "ferrimagnetic"}, "notes_on_the_results": {"notes": ["With 2% less and more volume (steps of 0.02 in ln V), and the shape and atoms relaxed, in the same magnetic order, the pressure changes by +0.65 and −0.54 GPa, which is a bulk modulus of 29.8 GPa. Each 1% of volume changes a by 0.08%, b by 0.43% and c by 0.21%, and the angles too.", "The r²SCAN gap changes by −18 meV when squeezed and by +15 meV when stretched, so dE/d ln V is 0.82 eV and dE/dP is −27.5 meV per GPa.", "The least direct gap changes by −2 meV when squeezed and by +1 meV when stretched, so its dE/d ln V is 0.08 eV and its dE/dP is −2.6 meV per GPa.", "The integral of the spin density's size, which is 0.14 μB per atom, changes by +0.21% when squeezed and by −0.23% when stretched, so d ln m/d ln V is −0.11.", "A slope of under 1 eV in the volume is within the method's error, so even its sign is unsure.", "The remaining notes are on the crystal's structure and ground state.", "Its opposed Ag moments are equal, as in an antiferromagnet, and it counts as ferrimagnetic only because no symmetry relates their sites.", "Without a U, the gap in r²SCAN of a compound with moments on an open d shell can be several times too narrow."]}, "run_times": {"this_property": ["r²SCAN relaxation in a fixed cell, 7 runs (48 atoms, 4×4×4 k-mesh, spin-polarised): from 86 s (2 steps) to 2.8 min (5 steps) on 16 vCPUs (AMD EPYC), summing to 15 min.", "r²SCAN single point with band energies, 3 runs (48 atoms, 4×4×4 k-mesh, bands at 45 k-points, spin-polarised): 80 to 84 s each on 16 vCPUs (AMD EPYC), summing to 4.1 min.", "Together these used 5.0 vCPU-hours."]}}